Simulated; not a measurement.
{"formula": "SrPt2CuSi2", "space_group": "P-3m1", "property": "relaxed structure and formation energy", "method": {"name": "r²SCAN", "program": "our DFT code", "known_error": "On alloys and other crystals with few anions or none in our tests, it missed measured formation enthalpies by 0.05 eV per atom and volumes by 1.5% on average. Its competing phases and elements may have used any of our builds. Put on one zero, their energies agreed within 0.13 meV per atom in nine of ten, but about one magnetic run in fifty ended in another state."}, "notes": ["A learned potential took the relaxation's first steps, and DFT finished it. No distortion of lower symmetry was looked for, except any that an order of spins or orbitals brings, so the crystal may be unstable against one.", "The values with spin–orbit coupling rest on a further run, with no atom moved. All the others leave it out. In our tests on six compounds, our DFT code and VASP differed by 0.01 eV per atom on average in the coupling's effect on the formation energy.", "The hull is built from a list of measured and predicted phases of these elements, in the same method. Most of those were relaxed by a learned potential and then loosely by DFT, which in a few left the potential's cell as it was.", "In our tests the cohesive energies of 22 transition metals missed by 0.4 eV per atom on average, and a compound carries its elements' errors in proportion.", "The states at the Fermi level are averaged over about 0.1 eV.", "The formation energy is relative to fcc Sr (ferromagnetic in r²SCAN, unlike the real metal; the moments lower that metal by about 8 meV per Sr atom), fcc Pt, fcc Cu and diamond Si.", "Our list of phases has no other structure of this formula, so none was compared."], "values": {"formation_energy_eV_per_atom": -0.791, "energy_above_hull_meV_per_atom": 46, "cohesive_energy_eV_per_atom": 5.19, "band_gap_eV": 0.0, "states_at_fermi_level_per_eV_per_atom": 0.31, "unenhanced_sommerfeld_coefficient_mJ_per_K2_per_mol_of_atoms": 0.74, "density_g_per_cm3": 9.1, "volume_Å3_per_atom": 18.17, "magnetic_order": "none", "formation_energy_with_spin_orbit_eV_per_atom": -0.774, "band_gap_with_spin_orbit_eV": 0.0, "states_at_fermi_level_with_spin_orbit_per_eV_per_atom": 0.32, "dimensions_of_bonding": 3, "is_polar": false, "nearest_neighbours_Å": {"Pt–Si": 2.4, "Pt–Cu": 2.72, "Sr–Si": 3.36}, "neighbours": {"Sr": "6 Si at 3.36 Å, 6 Pt at 3.37 Å, 2 Cu at 3.64 Å and 6 Sr at 4.16 Å", "Pt": "4 Si (3 at 2.40 and 1 at 2.56 Å), 3 Cu at 2.72 Å and 3 Sr at 3.37 Å", "Cu": "6 Pt at 2.72 Å, 6 Si at 2.73 Å and 2 Sr at 3.64 Å", "Si": "4 Pt (3 at 2.40 and 1 at 2.56 Å), 3 Cu at 2.73 Å and 3 Sr at 3.36 Å"}, "shortest_distances_of_other_pairs_Å": {"Pt–Pt": 3.5, "Si–Si": 3.53}, "lowest_mixture_of_other_formulas": [{"formula": "SrPt2Si2", "space_group": "C2/c", "share_of_atoms": 0.833, "formation_energy_eV_per_atom": -1.004, "structure_is_from": "our own calculations"}, {"formula": "Cu", "share_of_atoms": 0.167}], "energy_above_that_mixture_meV_per_atom": 46}, "structure": {"cell": {"a": 4.159, "c": 7.279}, "sites": [["Sr", "1a", 0, 0, 0], ["Pt", "2d", "1/3", "2/3", 0.3253], ["Cu", "1b", 0, 0, 0.5], ["Si", "2d", "1/3", "2/3", 0.6774]], "relaxed_in": "r²SCAN", "before_relaxation": {"source": "a calculated one from the Alexandria database", "space_group": "P-3m1", "cell": {"a": 4.202, "c": 7.266}, "sites": [["Sr", "1a", 0, 0, 0], ["Pt", "2d", "1/3", "2/3", 0.3252], ["Cu", "1b", 0, 0, 0.5], ["Si", "2d", "1/3", "2/3", 0.6786]]}}, "notes_on_the_results": {"notes": ["No lower state came from starting with parallel spins."]}, "run_times": {"relaxation_and_ground_state": ["The learned potential PET-MAD, first guess at the structure, which DFT may not use (6 atoms): 14 s on 4 vCPUs (Intel Xeon).", "Our DFT code, r²SCAN single point, 5 runs (6 atoms): from 6 s (375 k-points, light settings) to 12 s (144 k-points, spin-polarised) on 4 vCPUs (AMD EPYC), summing to 47 s.", "Our DFT code, r²SCAN relaxation (6 atoms, 375 k-points, 5 steps): 11 s on 4 vCPUs (AMD EPYC).", "Our DFT code, r²SCAN relaxation (6 atoms, 972 k-points, 5 steps): 11 s on 16 vCPUs (AMD EPYC).", "Our DFT code, r²SCAN single point with band energies (6 atoms, 450 k-points, bands at 238 k-points): 14 s on 4 vCPUs (AMD EPYC).", "Our DFT code, r²SCAN single point with density of states (6 atoms, 196 k-points, 1,568-point k-mesh for the density of states): 8 s on 4 vCPUs (AMD EPYC).", "Our DFT code, r²SCAN+SOC single point with density of states (6 atoms, 196 k-points, 1,568-point k-mesh for the density of states): 17 s on 16 vCPUs (AMD EPYC).", "Together these used 14 vCPU-minutes."]}}